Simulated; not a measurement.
{"formula": "La4CBiTe", "space_group": "Cmcm", "property": "relaxed structure and formation energy", "method": {"name": "r²SCAN+rVV10", "program": "dft"}, "notes": ["The values with spin–orbit coupling rest on a further run, with no atom moved and the spins started along c. All the others leave it out.", "The hull is built from a list of measured and predicted phases of these elements, in the same method. Most of those were relaxed by a learned potential and then loosely by DFT, which in a few left the potential's cell as it was.", "Without spin–orbit coupling, which lowers free atoms of Tl, Pb, Bi and Po, the cohesive energy is too high.", "The states at the Fermi level are averaged over about 0.1 eV.", "A label such as La1 counts that element's sites, in the structure's order.", "Our list of phases has no other structure of this formula, so none was compared."], "caution": "Some of these results are doubtful; see the notes after them.", "values": {"formation_energy_eV_per_atom": -0.92, "energy_above_hull_meV_per_atom": 104, "cohesive_energy_eV_per_atom": 5.16, "band_gap_eV": 0.0, "states_at_fermi_level_per_eV_per_atom": 0.59, "unenhanced_sommerfeld_coefficient_mJ_per_K2_per_mol_of_atoms": 1.39, "density_g_per_cm3": 7.05, "volume_Å3_per_atom": 30.42, "magnetic_order": "antiferromagnetic", "kind_of_order_is_decided_in_this_method": false, "net_moment_μB_per_formula_unit": 0.0, "formation_energy_with_spin_orbit_eV_per_atom": -0.91, "band_gap_with_spin_orbit_eV": 0.0, "states_at_fermi_level_with_spin_orbit_per_eV_per_atom": 0.59, "dimensions_of_bonding": 3, "is_polar": false, "nearest_neighbours_Å": {"La–C": 2.34, "La–Bi": 3.32, "La–Te": 3.41}, "neighbours": {"La1": "1 C at 2.34 Å, 3 Te (1 at 3.41 and 2 at 3.50 Å), 2 Bi at 3.53 Å and 4 La at 3.82 Å", "La2": "3 Bi (1 at 3.32 and 2 at 3.49 Å), 1 C at 3.50 Å, 2 Te at 3.54 Å and 4 La at 3.82 Å", "La3": "2 C at 2.53 Å (180° apart), 8 La (2 at 3.47, 2 at 3.50 and 4 at 3.82 Å), 2 Te at 3.47 Å and 2 Bi at 3.53 Å", "C": "6 La (1 at 2.34, 4 at 2.53 and 1 at 3.50 Å) [CLa₅ square pyramid]", "Bi": "9 La (1 at 3.32, 2 at 3.49 and 6 at 3.53 Å)", "Te": "9 La at 3.41 to 3.54 Å"}, "lowest_mixture_of_other_formulas": [{"formula": "La2Bi", "space_group": "I4/mmm", "share_of_atoms": 0.429, "formation_energy_eV_per_atom": -0.93, "structure_is_from": "the Materials Project"}, {"formula": "La2C2Te", "space_group": "C2/m", "share_of_atoms": 0.357, "formation_energy_eV_per_atom": -1.01, "structure_is_from": "our own calculations"}, {"formula": "La2Te", "space_group": "I4/mmm", "share_of_atoms": 0.214, "formation_energy_eV_per_atom": -1.236, "structure_is_from": "Alexandria"}], "energy_above_that_mixture_meV_per_atom": 104}, "structure": {"cell": {"a": 7.009, "b": 17.533, "c": 6.93}, "sites": [["La", "4c", 0, 0.0836, 0.25], ["La", "4c", 0, 0.4166, 0.25], ["La", "8d", 0.25, 0.25, 0], ["C", "4c", 0, 0.2172, 0.25], ["Bi", "4c", 0, 0.6062, 0.25], ["Te", "4c", 0, 0.8891, 0.25]], "relaxed_in": "r²SCAN+rVV10", "before_relaxation": {"source": "a calculated one from the Alexandria database", "space_group": "Cmcm", "cell": {"a": 7.241, "b": 16.746, "c": 7.255}, "sites": [["La", "4c", 0, 0.0931, 0.25], ["La", "4c", 0, 0.4054, 0.25], ["La", "8d", 0.25, 0.25, 0], ["C", "4c", 0, 0.2465, 0.25], ["Bi", "4c", 0, 0.6067, 0.25], ["Te", "4c", 0, 0.8886, 0.25]]}}, "notes_on_the_results": {"notes": ["DFT reaches this structure both by itself and after a learned potential has taken the relaxation's first steps. No distortion of lower symmetry was looked for, except any that an order of spins or orbitals brings, so the crystal may be unstable against one.", "The crystal's relaxation moved far from the starting structure.", "Through its 1 C and 3 Te, La1 shares edges with 6 La, and corners with 17 La (La–Te/C–La 82 to 180°). Through its 1 C and 2 Te, La2 shares edges with 4 La, and corners with 13 La (La–Te/C–La 82 to 180°). Through its 2 C and 2 Te, La3 shares edges with 8 La, and corners with 10 La (La–C/Te–La 91 to 154°). That count leaves out Bi.", "The formation energy is relative to double hcp La, graphite, rhombohedral Bi and trigonal Te.", "The magnetic order is undecided, since the lowest states are too close to rank with confidence. Only some starts reach its moments, and DFT often gives such a metal moments that the real one lacks, so this one's may not be real."], "on_the_method": {"known_error": "On compounds with a large volume per atom in our tests, it missed measured formation enthalpies by 0.06 eV per atom and volumes by 1.7% on average. Its competing phases and elements may have used any of our builds. Put on one zero, their energies agreed within 0.13 meV per atom in nine of ten, but about one magnetic run in fifty ended in another state."}}, "run_times": {"relaxation_and_ground_state": ["The learned potential PET-MAD, first guess at the structure, which DFT may not use (14 atoms): 12 s on 4 vCPUs (AMD EPYC).", "r²SCAN+rVV10 single point, 5 runs (14 atoms): from 31 s (100 k-points, light settings) to 98 s (24 k-points, spin-polarised) on 4 vCPUs (Intel Xeon), summing to 4.3 min.", "r²SCAN+rVV10 single point, 12 runs: from 21 s (14 atoms, 72 k-points, spin-polarised, light settings) to 4.7 min (28 atoms, 100 k-points, spin-polarised) on 16 vCPUs, summing to 12 min.", "r²SCAN+rVV10 relaxation, 4 runs (14 atoms): from 16 s (36 k-points, 4 steps) to 2.3 min (120 k-points, spin-polarised, 7 steps) on 16 vCPUs (Intel Xeon), summing to 5.5 min.", "r²SCAN+rVV10 single point with band energies (28 atoms, 100 k-points, bands at 86 k-points, spin-polarised): 5.2 min on 16 vCPUs (Intel Xeon).", "r²SCAN+rVV10 single point with density of states (28 atoms, 24 k-points, 192-point k-mesh for the density of states, spin-polarised): 96 s on 16 vCPUs (Intel Xeon).", "r²SCAN+rVV10+SOC single point with density of states (28 atoms, 24 k-points, 192-point k-mesh for the density of states): 9.7 min on 16 vCPUs (Intel Xeon).", "Together these used 9.4 vCPU-hours."]}}